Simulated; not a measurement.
{"step": "(Cp)* → cyclo[CCHCHCHCH]* + H*", "abbreviations": {"Cp": "cyclopentadienyl, C5H5"}, "face": "Mo₅Si₃(110)", "about": "Part of a network of reactions for the thermal atomic layer deposition of Mo5Si3 on itself. The slab was cut from the crystal at rev-vdW-DF2's lattice (a = 9.661, c = 4.905 Å), and is 6.8 Å thick, with its lowest 39% of atoms held and Si outermost. In rev-vdW-DF2 it had the lowest surface energy of 18 endings of 3 low-index faces that aren't polar, each in its smallest cell, at chemical potentials midway between those of the film's equilibria with its two neighbouring solids. In rev-vdW-DF2's tests of this slab with Cl, CO and an adatom, a finer k-mesh than the energies' moved an energy of adsorption by up to 0.01 eV (0.7%), a wider cell (where the site was the same) by 0.010 eV (0.5%), and more held layers by 0.11 eV (5.8%), where the percentages are of those energies' mean size.", "method": "Plane-wave PAW DFT in our DFT code. rev-vdW-DF2 made the structures and vibrations, from starts that learned potentials proposed, and r²SCAN+rVV10, optB88-vdW and RPBE are single points on those structures. optB88-vdW is close kin to rev-vdW-DF2, so their agreement shows little, and RPBE has no dispersion, so it binds large fragments too weakly. A star marks what is adsorbed. Each fragment is alone in its cell on a clean face, where a film that grows is crowded and rough. Energies are electronic, with no zero-point energy unless they say so. The slab is Mo30Si24, with its lowest 21 atoms held, in a cell of 1.01 nm² by 25 Å, with a dipole correction. Its k-mesh is 2×2 shifted for structures and 3×3 for energies, which are extrapolated from a Gaussian smearing of 0.2 eV. Each energy had a search for lower electronic states. rev-vdW-DF2's also tested for a magnet, and the other methods have spin only where it found one. Wavenumbers are with the slab held still, so by the reduced mass the stretch of a bond to one of its atoms is too low, by up to about half where that atom is much the lighter. Reactants and products are each at their lowest found, and apart, from runs that aren't among those timed here. Atoms count as bonded within 1.22 times the sum of their covalent radii plus 0.1 Å, and hollows of different stacking aren't told apart.", "search": "The learned potential PET-MAD began 18 scans and 40 guesses with the bonds half made, and refined the lowest, which it also tried at 24 other places. Another learned potential climbed from 32 copies of the lowest tops. DFT tried 2 of the lowest paths, and a lower one may exist. Moves between sites and conformers are taken to be faster than the step. One calculator jumped between all these structures, which is the likely cause of any warning on its trajectory's energy.", "known_errors": ["Against 15 barriers of small molecules on Ru, Rh, Ir and NiAl, derived from measurements (three are those of functionals that match molecular beams, one of them RPBE), the mean absolute error was 0.41 eV (46% of the mean size) in rev-vdW-DF2, 0.50 (55%) in r²SCAN+rVV10, 0.35 (39%) in optB88-vdW and 0.16 (18%) in RPBE. On average rev-vdW-DF2 put the 7 from the gas 0.56 eV (77%) too low, the 5 splittings on the surface 0.29 eV (31%) too low and the 3 recombinations 0.28 eV (22%) too high. In rev-vdW-DF2, 29 differences between them of over 0.2 eV (0.87 on average) were 58% off, and 86% had the right sign. So rev-vdW-DF2 missed our pass mark (0.2 eV and 25%, with differences under 50% off and 85% right in sign). RPBE met it. Trends between faces are barely tested. No measured case had a halogen, a precursor or a large ligand, or was on Mo or a silicide.", "A random 162 steps were searched again on PET-MAD alone, about three times as hard and from another seed. In rev-vdW-DF2 its top was over 0.1 eV lower (about 14% of a typical barrier) in 24, and that much higher in 11. Only 10 of the lower ones were converged saddles that lead to the products, and those were at most 0.5 eV lower.", "As a test of the program alone, VASP made r²SCAN+rVV10 single points on the same structures for 1099 steps of smaller fragments without spin. Its barriers differed from our DFT code's by a mean 0.004 eV (0.6% of their mean size), and by at most 0.03."], "outcome": "The top is a saddle that was converged on DFT's forces, with a negative curvature along its mode. DFT relaxations from its two sides gave the structures before and after it. Those could stop at 0.05 eV/Å, so either may be a shelf and no true minimum.", "top_above_the_reactants_eV": {"rev-vdW-DF2": 0.71, "r²SCAN+rVV10": 0.77, "optB88-vdW": 0.78, "RPBE": 0.96, "range": "0.25 eV, 31% of their mean size (0.07 eV without RPBE)"}, "reaction_energy_eV": {"rev-vdW-DF2": -0.32, "r²SCAN+rVV10": -0.43, "optB88-vdW": -0.31, "RPBE": -0.31, "range": "0.12 eV, 35% of their mean size (0.12 eV without RPBE)", "signs": "agree"}, "rates": {"about": "By transition-state theory, at kT/h over the highest in free energy of the top and the two sides, with no tunnelling, diffusion or count of equivalent paths. Where two fragments meet, a constant is per site, and is to be multiplied by both coverages. The adsorbate's atoms vibrate harmonically on a rigid slab, with imaginary modes and those under 50 cm⁻¹ raised to that, which understates the entropy of what is loosely bound.", "°C": [200, 300, 400], "forward": {"rev-vdW-DF2_zero_point_change_to_the_top_eV": -0.15, "rev-vdW-DF2_prefactor_over_the_top_at_300_°C_per_s": "9.1e+12", "log10_rate_constant_per_s": {"rev-vdW-DF2": [7.0, 8.1, 8.9], "r²SCAN+rVV10": [6.3, 7.5, 8.4], "optB88-vdW": [6.2, 7.4, 8.3], "RPBE": [4.3, 5.9, 7.0], "range": [2.7, 2.2, 1.9], "range_without_RPBE": [0.8, 0.7, 0.6]}}, "backward": {"rev-vdW-DF2_zero_point_change_to_the_top_eV": -0.05, "rev-vdW-DF2_prefactor_over_the_top_at_300_°C_per_s": "6.1e+12", "log10_rate_constant_per_s": {"rev-vdW-DF2": [2.4, 4.3, 5.6], "r²SCAN+rVV10": [0.5, 2.7, 4.2], "optB88-vdW": [1.7, 3.7, 5.1], "RPBE": [-0.2, 2.2, 3.8], "range": [2.6, 2.1, 1.8], "range_without_RPBE": [1.9, 1.6, 1.4]}}}, "in_rev-vdW-DF2": {"apart": {"(Cp)*": "C to 1 Si (×2); C to 1 Mo", "cyclo[CCHCHCHCH]*": "C to 1 Mo and 1 Si; C to 1 Mo; C to 1 Si", "H*": "H to 2 Mo"}, "along_the_path": {"before": {"eV_against_the_top_on_the_structures_mesh": -0.47, "parting_C5–H6_Å": 1.16, "bonded": "C to 1 Si; C to 2 Mo; H to 1 Mo; C to 1 Mo"}, "top": {"eV_against_the_top_on_the_structures_mesh": 0.0, "parting_C5–H6_Å": 1.7, "bonded": "C to 1 Si; C to 2 Mo; H to 1 Mo; C to 1 Mo"}, "after": {"eV_against_the_top_on_the_structures_mesh": -0.24, "parting_C5–H6_Å": 2.38, "bonded": "C to 1 Si; C to 2 Mo; H to 1 Mo and 1 Si; C to 1 Mo"}}, "at_the_top": {"bonds_to_the_slab_Å": {"C3–Si(s)": [1.99], "C5–Mo(s)": [2.13, 2.32], "H6–Mo(s)": [1.76], "C7–Mo(s)": [2.48]}, "own_bonds_Å": {"C1–C3": 1.48, "C3–C5": 1.51, "C5–C7": 1.41, "C1–C9": 1.36, "C7–C9": 1.46}, "bader_charge_e": -1.09, "bader_charges_e": {"C1": -0.04, "C3": -0.53, "C5": -0.4, "C7": -0.14, "C9": -0.04}, "work_function_eV": {"clean": 4.92, "with_it": 4.45}, "d_band_centre_of_the_bonded_atoms_when_clean_eV": -0.32, "largest_move_of_a_slab_atom_Å": 0.29, "wavenumbers_cm-1": "859i 123 133 220 252 274 352 559 567 632 727 762 797 809 875 896 957 994 1013 1079 1155 1184 1322 1327 1500 1697 2915 3092 3104 3123", "structure_Å": "C1 0.00 0.00 2.13; H2 0.85 -0.47 2.63; C3 -0.82 -0.65 1.09; H4 -1.19 -1.65 1.36; C5 -1.90 0.36 0.75; H6 -3.57 0.08 0.80; C7 -1.64 1.51 1.53; H8 -2.36 2.31 1.70; C9 -0.48 1.25 2.38; H10 -0.09 1.96 3.11; Si(s) -0.11 -1.02 -0.73; Mo(s) -1.22 1.86 -0.89; Mo(s) -3.15 -0.16 -0.90"}}, "run_times": ["a search for a fragment's poses with the learned potential PET-MAD (64 atoms): 729 s on 16 vCPUs (Intel Xeon).", "a search for a step's saddles with the learned potential PET-MAD (64 atoms): 510 s on 16 vCPUs (AMD EPYC).", "rev-vdW-DF2 search for a saddle and its ends in our DFT code, with the learned potential PET-MAD choosing the steps (64 atoms): 366 s on 16 vCPUs (AMD EPYC).", "rev-vdW-DF2 relaxation of a slab in our DFT code (54 atoms): 20 s on 16 vCPUs (AMD EPYC).", "rev-vdW-DF2 single point on a slab in our DFT code, with a search for lower electronic states, 3 runs (54 to 64 atoms): 17 to 232 s each on 16 vCPUs (AMD EPYC, Intel Xeon).", "r²SCAN+rVV10 single point on a slab in our DFT code, with a search for lower electronic states, 2 runs (54 to 64 atoms): 51 to 82 s each on 16 vCPUs (AMD EPYC).", "optB88-vdW single point on a slab in our DFT code, with a search for lower electronic states, 2 runs (54 to 64 atoms): 35 to 41 s each on 16 vCPUs (AMD EPYC, Intel Xeon).", "RPBE single point on a slab in our DFT code, with a search for lower electronic states, 2 runs (54 to 64 atoms): 20 to 41 s each on 16 vCPUs (AMD EPYC, Intel Xeon).", "searches for saddles and their ends with a learned potential, and not DFT (64 atoms): 11 s on one shared H100.", "rev-vdW-DF2 force constants of an adsorbate by finite differences in our DFT code, 2 runs (64 atoms): 396 to 581 s each on 16 vCPUs (AMD EPYC, Intel Xeon)."]}